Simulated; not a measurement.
{"formula": "Cu2HgSiTeS3", "space_group": "Cm", "property": "lattice thermal conductivity", "of": {"temperature_K": 600}, "method": {"name": "the phonons' Boltzmann equation with three-phonon, four-phonon and isotope scattering, and wave-like tunnelling between branches, on forces from r²SCAN", "program": "The DFT code, phono3py 4.13 and FourPhonon 1.3, with our own scripts for the force constants", "known_error": "In our tests near 300 K, some in PBEsol, crystals that were too anharmonic for this method or had imaginary modes came out at 0.3 to 4 times the measured value."}, "notes": ["Te and S are ordered here on sites with like surroundings, over which a real sample may mix them at random. The conductivity is the ordered model's. Scattering by disorder is left out, so the disordered alloy's may be several times lower, above all where it mixes unlike masses.", "Wavevectors q are in the reciprocal axes of the conventional cell.", "The values leave out spin–orbit coupling.", "The remaining notes are on the crystal's structure and ground state.", "r²SCAN puts Cu's and Ag's filled d levels too high, so such a compound's gap is typically 0.6 to 1.1 eV too narrow, and can close."], "caution": "Some of these results are doubtful; see the notes after them.", "values": {"conductivity_W_per_m_K": null}, "structure": {"cell": {"a": 8.026, "b": 7.975, "c": 6.559, "beta": 125.86}, "sites": [["Cu", "4b", 0, 0.2242, 0], ["Hg", "2a", 0.4974, 0, 0.4831], ["Si", "2a", 0.9566, 0, 0.454], ["Te", "2a", 0.341, 0, 0.7563], ["S", "2a", 0.8876, 0, 0.7272], ["S", "4b", 0.348, 0.2834, 0.2122]], "relaxed_in": "r²SCAN", "starting_structure": "a calculated one from the Open Quantum Materials Database"}, "ground_state": {"method": "r²SCAN", "program": "dft", "energy_above_hull_meV_per_atom": 91, "magnetic_order": "none"}, "notes_on_the_results": {"notes": ["The conductivity isn't settled, since in displacements as large as thermal motion's at 600 K the cubic forces are 30.6% of the harmonic ones, and we trust force constants of the lattice at rest only up to 30%. The fitted force constants give no imaginary phonon.", "Its phonons' widths are on average 12.0% of their frequencies, where we trust this perturbation theory only up to 8%. Without four-phonon scattering, whose calculated rates are unsure once they are so high, the mean width would be 7.3%. The solution itself came to 0.50 W/(m K), as a mean over directions. That and the figures below may be far off, and count as no values. In our tests, crystals that were too anharmonic mostly came out at 0.4 to 0.9 times their measured conductivities, but CuI at 4 times. The force constants were fitted to the forces in 178 randomly displaced supercells, with Born charges found by perturbation theory with r²SCAN.", "By direction, the solution came to 0.54 W/(m K) along a, 0.53 along b and 0.46 along c, and its principal values are 0.41, 0.53 and 0.55. The lowest lies 4° from the normal to a and b.", "The heat capacity is 1.90 MJ/(m³ K). In displacements as large as classical thermal motion's, the cubic forces are 31% of the harmonic ones. The strongest bonds set that figure, which says little of a loosely held atom. Over all the modes, most of which carry little heat, the phonons' widths are on average 12.0% of their frequencies, and would be 7.3% without four-phonon scattering. Four-phonon collisions make 41% of the scattering of those that carry the heat.", "Half of the heat is carried by phonons below 26 cm⁻¹, and nine tenths below 84, in a spectrum that reaches 495 and whose widest gap runs from 319 to 405. Half is carried by free paths of over 8.0 nm, in modes that hold 0.33% of the heat capacity. Half is carried by phonons that are faster than 1.6 km/s, and half by those that live longer than 3.9 ps. These medians follow whichever modes still carry the heat, so more scattering can raise them.", "By frequency, in steps of 20 cm⁻¹ from zero, the shares of the heat are 38, 23, 18, 8, 6 and 2%, with 5% above 120. By branch, counted from the lowest at each wavevector, the first 6 carry 25, 27, 15, 10, 6 and 4%, and the other 18 together 13%.", "These are the 8 modes with the largest shares of the heat on this mesh of 1,458 wavevectors, each with its number of equivalent wavevectors, its frequency, speed and lifetime, and their joint share: branch 2 at q = (1/9, 0, 0), ×2, 12 cm⁻¹, 2.1 km/s, 48 ps, 4.2%; branch 1 at q = (1/9, 1/9, 0), ×4, 14 cm⁻¹, 2.1 km/s, 26 ps, 3.8%; branch 1 at q = (0, 1/9, 0), ×2, 7 cm⁻¹, 1.6 km/s, 92 ps, 3.8%; branch 2 at q = (0, 1/9, 0), ×2, 13 cm⁻¹, 2.6 km/s, 29 ps, 3.2%; branch 1 at q = (1/9, 0, −1/9), ×2, 11 cm⁻¹, 1.9 km/s, 37 ps, 2.8%; branch 1 at q = (1/9, 1/9, −1/9), ×4, 13 cm⁻¹, 2.0 km/s, 20 ps, 2.7%; branch 2 at q = (0, 0, 1/9), ×2, 17 cm⁻¹, 2.2 km/s, 26 ps, 2.5%; branch 2 at q = (0, 1/9, 1/9), ×4, 18 cm⁻¹, 1.9 km/s, 19 ps, 2.4%. The modes nearest Γ also stand for the longer waves that the mesh misses, so their shares, and those of the lowest frequencies, depend on the mesh. The four-phonon rates are sampled at random, so the lifetime and share of a mode that is scattered mostly that way can be far off.", "It would be 71% higher without four-phonon scattering, the same with one isotope of each element, and 1% lower by relaxation times, which treat every collision as resisting the flow. Tunnelling between modes gives 34% of it, or 0.17 W/(m K), which is left out of the shares of the heat above. Our own correction for the longest sound waves, which phono3py's mesh samples poorly, gives 10% of the conductivity. In grains of 100 nm, whose walls scatter every phonon, it is 0.44 W/(m K), or 88% as much. That includes 0.17 W/(m K) of tunnelling, which was calculated again with the walls' scattering added to the modes' widths. Of the heat in those grains, tunnelling aside, half is carried below 34 cm⁻¹ and nine tenths below 89, and the lowest three branches carry 61%. With tunnelling, the conductivity within such a grain is 0.48 W/(m K) along a, 0.46 along b and 0.42 along c. Tunnelling isn't calculated again for the mean values without four-phonon scattering and with one isotope of each element, but is held at 0.17 W/(m K).", "By the fitted force constants, the lowest optical mode at Γ is 30 cm⁻¹, moving the atoms mostly along b, with 58% of its kinetic energy on Hg, 20% on Cu and 17% on Te; and the lowest mode of the waves that double the cell, at q = (0, 0, 1/2), is 25 cm⁻¹, moving the atoms mostly along b, with 87% of its kinetic energy on Hg. Under 40 cm⁻¹ the fit can be off by tens of cm⁻¹, and can hide a weak instability. A mode can be low because its atoms are heavy, so these shares needn't show which atom is held most loosely.", "At 600 K its phonons are strongly damped. Heat then also shifts their frequencies, which is left out, and can change the value by a third or more.", "A separate calculation of its harmonic spectrum, by frozen waves, found no imaginary mode at its own wavevectors."]}, "run_times": {"this_property": ["Drawing of randomly displaced supercells: 2 s on 4 vCPUs (AMD EPYC).", "r²SCAN single point, 76 runs: from 9 s (40 atoms, 2×2×2 k-mesh) to 18 s (40 atoms, 16 k-points) on 16 vCPUs, summing to 16 min.", "r²SCAN single point, 106 runs: from 11 s (24 atoms, 12 k-points) to 39 s (32 atoms, 12 k-points) on 4 vCPUs (AMD EPYC), summing to 42 min.", "r²SCAN DFPT permittivity and Born charges with their ground state (8 atoms, 245 k-points, further k-points of its own for the field's response): 1.7 min on 16 vCPUs (AMD EPYC).", "phono3py and FourPhonon, phonon Boltzmann transport with three-phonon scattering and randomly sampled four-phonon processes, after a fit of force constants to given forces (8 atoms, 1,458 three-phonon q-points): 5.6 min on 16 vCPUs (AMD EPYC).", "Together these used 9.1 vCPU-hours."]}}